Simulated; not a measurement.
{"formula": "Sr3Ga8", "space_group": "Immm", "property": "Bader charges", "method": {"name": "r²SCAN, with Bader's analysis of the density", "program": "our DFT code", "known_error": "In our tests on over 100 crystals, our DFT code's and VASP's mean charges of an element differed by 0.01 e in the median, and by about 0.3 e at most, in perchlorates, where our DFT code's match a calculation with all the electrons."}, "notes": ["Sites are numbered by element in the order of the structure's list, and are given only where an element's atoms differ by 0.05 e or more.", "A Bader charge is not an oxidation state: in a salt it's usually smaller, and in an alloy it also counts how the atoms share the space.", "Our own script averages the atoms' charges, and gives any maximum of the density on a bond between two like atoms of a non-metal or metalloid to those atoms.", "Electrons between the atoms, as in an electride, count as an atom's unless the density has a maximum there."], "structure": {"cell": {"a": 4.34, "b": 4.593, "c": 25.753}, "sites": [["Sr", "2a", 0, 0, 0], ["Sr", "4j", 0.5, 0, 0.1479], ["Ga", "4i", 0, 0, 0.2492], ["Ga", "4i", 0, 0, 0.4512], ["Ga", "4j", 0.5, 0, 0.3065], ["Ga", "4j", 0.5, 0, 0.4045]], "relaxed_in": "r²SCAN", "starting_structure": "a calculated one, made by putting other elements into a structure from the Materials Project or the Crystallography Open Database and relaxing it with the learned potential PET-OMat"}, "values": {"mean_charges_e": {"Sr": 1.38, "Ga": -0.52}, "charges_of_unlike_sites_e": {"Ga1": -0.27, "Ga2": -0.66, "Ga3": -0.46, "Ga4": -0.68}, "mean_basin_volumes_Å3": {"Sr": 20.0, "Ga": 24.6}}, "ground_state": {"method": "r²SCAN", "program": "our DFT code", "energy_above_hull_meV_per_atom": 3, "magnetic_order": "none"}, "run_times": {"this_property": ["Our DFT code, r²SCAN single point with Bader charges (11 atoms, 432 k-points): 20 s on 16 vCPUs (AMD EPYC)."]}}